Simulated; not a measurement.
{"material": "amorphous SiO₂/largely crystalline HfO₂ with an oxide layer of 50% In and 50% Th", "family": "dipole layers between amorphous silica and largely crystalline hafnia", "design": {"dopant": "Th", "codopant": "In", "share": 50}, "added_cations_1e14_per_cm2": {"In": 3.63, "Th": 3.63}, "method": "Learned potentials made this structure. NEP89 quenched the two films, and PET-MAD relaxed them, and then, with every mass set to 25 u, melted the middle of the stack at 5000 K, held it at 3200 K for 4.5 ps, cooled it to 1400 K in 9 ps and then to 100 K, and relaxed it. r²SCAN at 500 eV (PAW, Γ point, dipole correction) then relaxed it for up to 12 steps, towards 0.12 eV/Å. Atoms tagged 0 stayed where the potentials put them, and those tagged 2 moved as one body. The undoped stacks' and crystalline oxides' values were calculated beforehand in the DFT code, with the same PAW files. A threshold shift is the vacuum step of a blank, which is the same stack with a layer of HfO₂, less this stack's.", "check_against_measurements": "This method missed its check: for six elements, differences between mean shifts were 0.32 V off, where 0.25 was allowed and predicting no change gives 0.44. That supports a large change's direction, and not its size. The other quantities are unchecked. No measured shift was compared for In. No measured shift was compared for Th.", "limits": "There is no silicon channel, gate metal or fixed charge, and the layer was put at the interface by hand. The potentials have no explicit long-range electrostatics. PET-MAD's energies favour large dipoles more than r²SCAN's do, so it probably exaggerates differences between layers. The slab's free faces can set its gap. The melt's height is fixed by an assumed volume for each oxide, which the added thickness mostly repeats.", "note": "This is one small glass. Its step scatters from glass to glass by 0.6 to 1.2 V, depending on the layer, so only the mean of many is a prediction. A state's shares are as the DFT code divides it among the atoms, and another division would give other shares.", "zero_of_the_shifts": "The blank only adds HfO₂ to HfO₂, which should shift nothing, yet its vacuum step lies 0.26 ± 0.05 V from that of the stack with no layer, for an unknown cause. So the zero of these shifts is unsure by about that much, and those from the blank were mostly more negative than the measured ones. This layer's mean shift is negative from the blank and positive from the stack with no layer, so the calculation doesn't show which way it moves a threshold.", "threshold_shift_of_all_cells_V": {"mean": -0.2, "standard_error": 0.065, "cells": 126, "mean_from_the_stack_with_no_layer": 0.063}, "r2SCAN": {"vacuum_step_hafnia_less_silica_eV": -1.903, "slab_gap_eV": 3.531, "highest_filled_state_shares": {"O": 0.95, "Si": 0.03, "Hf": 0.0, "Th": 0.02, "In": 0.0}, "lowest_empty_state_shares": {"O": 0.53, "Si": 0.02, "Hf": 0.08, "Th": 0.02, "In": 0.35}, "threshold_shift_V": 0.515, "largest_force_left_eV_per_angstrom": 0.076, "dopants": {"In": {"effective_coordination_number": 4.04, "oxygen_bond_angstrom": 2.089, "share_of_its_oxygens_on_Si": 0.44, "share_of_its_oxygens_on_Hf": 0.5}, "Th": {"effective_coordination_number": 5.44, "oxygen_bond_angstrom": 2.316, "share_of_its_oxygens_on_Si": 0.3, "share_of_its_oxygens_on_Hf": 0.61}}, "Si_O_Si_bridges": 41, "oxygens_on_one_Si": 14, "O_O_bonds": 0}, "structure_from_the_learned_potentials": {"cell_angstrom": [10.5, 10.5, 29.0], "elements": "O O O Si O O Si Si O O O O O O Si O O Si Si O O O Si O O Si Si Si Si O O O Si Si O O O O O O O O O Si O Si O O O O O O Si Si Si O Si O Si O Si O O Si O Si Si O O O O O O O Hf O O O Hf O O O Hf O O O O Hf Hf Hf O Hf Hf Hf O Hf Hf O Hf O Hf Hf O O O Hf Hf O O O O O Hf O O O Hf O O O Hf Hf O Hf O Hf Hf O O O O O O O O O Hf O O O O O O O Th O O In O Th In In O O O Th O O O O In O Th O O O", "tags": "0010101110110011100001100000111101010111100011001100110001111111000011002121222112111212221121211121112122122111121222122221211111122211222212121111111111111111111111", "positions_angstrom": [[1.993, 1.491, 8.659], [4.124, 2.274, 7.262], [2.03, 9.124, 12.139], [9.264, 4.665, 5.737], [8.828, 9.165, 9.898], [5.684, 2.677, 5.23], [4.822, 8.94, 9.0], [2.775, 3.517, 11.019], [3.772, 0.873, 14.932], [8.797, 4.752, 7.292], [9.789, 5.35, 11.377], [0.667, 5.623, 9.222], [2.145, 7.383, 7.722], [10.11, 0.345, 8.414], [6.358, 6.448, 9.171], [0.094, 10.45, 11.04], [3.404, 3.666, 9.484], [0.971, 0.713, 7.651], [4.201, 2.12, 5.656], [4.209, 0.537, 5.294], [8.827, 8.846, 5.747], [2.918, 4.777, 12.098], [9.398, 0.211, 9.94], [0.707, 1.694, 6.368], [6.186, 9.282, 5.727], [2.077, 8.446, 6.489], [9.853, 7.606, 6.057], [4.667, 9.713, 6.115], [2.232, 5.043, 13.559], [4.258, 7.853, 12.666], [6.444, 6.568, 10.758], [6.636, 4.858, 8.729], [0.854, 7.152, 8.686], [7.819, 2.786, 16.547], [7.365, 2.613, 7.361], [1.421, 9.895, 18.056], [4.688, 10.034, 7.703], [3.744, 9.141, 10.194], [0.951, 6.049, 13.388], [0.976, 8.186, 9.901], [6.112, 1.316, 13.542], [10.065, 7.369, 7.683], [2.804, 2.816, 5.083], [7.881, 3.848, 8.279], [6.214, 9.434, 9.712], [4.913, 0.321, 13.961], [1.689, 9.894, 7.094], [1.978, 3.761, 7.36], [9.078, 3.725, 9.475], [7.48, 7.421, 8.464], [3.549, 8.567, 5.814], [7.71, 10.076, 7.75], [3.612, 9.063, 11.824], [10.415, 4.488, 10.127], [2.926, 2.761, 8.229], [8.186, 3.61, 5.064], [1.425, 3.113, 5.975], [4.999, 7.322, 8.68], [10.095, 6.405, 12.586], [10.184, 7.958, 12.149], [7.588, 8.969, 8.934], [6.714, 3.632, 11.84], [5.636, 9.506, 14.696], [0.657, 8.947, 11.296], [9.304, 6.249, 5.321], [7.235, 2.443, 5.739], [7.643, 9.903, 6.14], [7.726, 0.898, 5.448], [8.176, 1.153, 10.406], [1.106, 3.496, 10.705], [0.268, 4.088, 5.404], [0.856, 7.983, 5.506], [8.274, 4.775, 23.883], [6.256, 3.256, 18.939], [1.73, 3.022, 23.507], [8.751, 2.26, 15.342], [8.272, 1.276, 23.879], [0.258, 10.023, 22.122], [9.645, 8.272, 22.408], [4.153, 1.247, 20.273], [9.304, 8.295, 20.259], [0.256, 3.024, 22.12], [5.324, 8.165, 18.503], [6.234, 6.265, 14.158], [8.828, 4.727, 20.072], [2.981, 10.03, 21.924], [4.166, 8.339, 20.247], [1.731, 10.023, 23.509], [1.731, 6.522, 23.503], [6.981, 6.523, 23.511], [3.189, 8.468, 15.652], [0.211, 1.087, 18.389], [4.397, 8.275, 22.406], [2.798, 9.972, 19.795], [3.025, 8.275, 23.875], [7.975, 9.961, 19.77], [7.925, 6.655, 19.833], [6.819, 1.097, 20.011], [6.977, 3.022, 23.508], [9.295, 10.006, 18.219], [7.965, 2.831, 19.857], [2.347, 6.76, 16.399], [0.582, 1.274, 23.935], [4.015, 4.788, 20.034], [3.025, 4.772, 23.874], [9.644, 1.273, 22.408], [4.788, 7.578, 14.571], [5.834, 8.277, 23.936], [5.507, 3.022, 22.118], [6.167, 6.227, 18.956], [3.197, 5.936, 14.629], [4.029, 10.144, 18.096], [5.359, 1.281, 18.584], [2.983, 6.525, 21.92], [1.078, 2.874, 18.343], [5.509, 6.525, 22.121], [4.392, 1.272, 22.408], [0.584, 4.776, 23.933], [6.529, 9.854, 18.076], [8.232, 10.023, 21.924], [6.98, 10.023, 23.508], [9.643, 4.774, 22.408], [8.275, 8.273, 23.881], [2.621, 2.965, 19.772], [0.584, 8.27, 23.934], [2.489, 6.426, 19.922], [0.082, 8.326, 18.527], [3.886, 2.665, 18.105], [8.818, 6.824, 18.059], [1.583, 8.422, 20.056], [6.781, 8.352, 20.017], [8.231, 6.523, 21.925], [0.259, 6.522, 22.114], [5.832, 4.773, 23.932], [9.385, 1.302, 20.178], [0.857, 1.195, 16.338], [4.396, 4.773, 22.404], [5.831, 1.272, 23.934], [2.978, 3.019, 21.921], [3.023, 1.275, 23.883], [2.338, 5.005, 17.344], [8.229, 3.027, 21.924], [3.504, 7.044, 18.149], [5.511, 10.024, 22.115], [0.01, 4.78, 18.152], [9.883, 4.775, 15.997], [1.749, 3.656, 14.206], [7.021, 5.544, 12.369], [1.528, 4.594, 20.188], [8.052, 6.431, 15.758], [0.243, 2.921, 15.315], [7.234, 10.168, 16.062], [0.607, 6.533, 19.226], [7.054, 4.233, 16.5], [0.586, 7.448, 16.752], [6.032, 1.765, 11.366], [8.765, 6.184, 13.49], [6.674, 1.582, 16.761], [8.832, 2.689, 17.937], [1.585, 1.119, 19.949], [2.611, 10.424, 16.293], [3.761, 2.359, 11.55], [4.89, 4.733, 17.838], [5.65, 7.241, 16.568], [8.267, 8.548, 15.607], [4.407, 10.37, 12.439]]}, "structure_after_r2SCAN": {"cell_angstrom": [10.5, 10.5, 29.0], "elements": "O O O Si O O Si Si O O O O O O Si O O Si Si O O O Si O O Si Si Si Si O O O Si Si O O O O O O O O O Si O Si O O O O O O Si Si Si O Si O Si O Si O O Si O Si Si O O O O O O O Hf O O O Hf O O O Hf O O O O Hf Hf Hf O Hf Hf Hf O Hf Hf O Hf O Hf Hf O O O Hf Hf O O O O O Hf O O O Hf O O O Hf Hf O Hf O Hf Hf O O O O O O O O O Hf O O O O O O O Th O O In O Th In In O O O Th O O O O In O Th O O O", "tags": "0010101110110011100001100000111101010111100011001100110001111111000011002121222112111212221121211121112122122111121222122221211111122211222212121111111111111111111111", "positions_angstrom": [[1.993, 1.491, 8.659], [4.124, 2.274, 7.262], [1.97, 9.102, 12.107], [9.264, 4.665, 5.737], [8.799, 9.115, 9.869], [5.684, 2.677, 5.23], [4.791, 8.888, 8.947], [2.731, 3.358, 10.939], [3.613, 0.572, 14.805], [8.797, 4.752, 7.292], [9.877, 5.267, 11.32], [0.697, 5.599, 9.175], [2.145, 7.383, 7.722], [10.11, 0.345, 8.414], [6.352, 6.44, 9.073], [0.001, 10.395, 11.075], [3.436, 3.644, 9.472], [0.971, 0.713, 7.651], [4.201, 2.12, 5.656], [4.209, 0.537, 5.294], [8.827, 8.846, 5.747], [2.82, 4.6, 12.015], [9.364, 0.168, 9.915], [0.707, 1.694, 6.368], [6.186, 9.282, 5.727], [2.077, 8.446, 6.489], [9.853, 7.606, 6.057], [4.667, 9.713, 6.115], [2.093, 4.744, 13.453], [4.081, 7.619, 12.462], [6.493, 6.596, 10.652], [6.627, 4.853, 8.673], [0.854, 7.152, 8.686], [7.534, 2.365, 16.227], [7.365, 2.613, 7.361], [1.115, 9.443, 17.712], [4.688, 10.034, 7.703], [3.654, 9.045, 10.08], [0.898, 5.895, 13.434], [0.925, 8.165, 9.909], [5.986, 1.096, 13.508], [10.065, 7.369, 7.683], [2.804, 2.816, 5.083], [7.881, 3.848, 8.279], [6.174, 9.375, 9.689], [4.798, 0.067, 13.865], [1.689, 9.894, 7.094], [1.978, 3.761, 7.36], [9.075, 3.692, 9.447], [7.452, 7.425, 8.35], [3.549, 8.567, 5.814], [7.71, 10.076, 7.75], [3.517, 8.913, 11.701], [10.446, 4.434, 10.04], [2.926, 2.761, 8.229], [8.186, 3.61, 5.064], [1.425, 3.113, 5.975], [4.982, 7.286, 8.591], [10.074, 6.288, 12.56], [10.171, 7.856, 12.173], [7.558, 8.944, 8.9], [6.618, 3.465, 11.65], [5.459, 9.195, 14.532], [0.582, 8.894, 11.31], [9.304, 6.249, 5.321], [7.235, 2.443, 5.739], [7.643, 9.903, 6.14], [7.726, 0.898, 5.448], [8.13, 1.094, 10.352], [1.081, 3.362, 10.559], [0.268, 4.088, 5.404], [0.856, 7.983, 5.506], [7.933, 4.288, 23.54], [5.956, 2.811, 18.621], [1.389, 2.536, 23.164], [8.459, 1.775, 15.037], [7.931, 0.789, 23.536], [-0.082, 9.537, 21.779], [9.304, 7.786, 22.066], [3.832, 0.782, 19.938], [8.978, 7.829, 19.923], [-0.084, 2.538, 21.777], [5.031, 7.745, 18.172], [6.083, 6.001, 13.884], [8.537, 4.255, 19.754], [2.64, 9.544, 21.581], [3.84, 7.855, 19.926], [1.39, 9.537, 23.166], [1.39, 6.035, 23.16], [6.64, 6.036, 23.168], [2.908, 8.081, 15.346], [-0.086, 0.627, 18.048], [4.056, 7.788, 22.063], [2.484, 9.503, 19.459], [2.684, 7.788, 23.532], [7.657, 9.499, 19.438], [7.595, 6.176, 19.505], [6.506, 0.643, 19.696], [6.637, 2.536, 23.165], [8.979, 9.559, 17.877], [7.658, 2.366, 19.52], [2.056, 6.381, 16.094], [0.241, 0.787, 23.592], [3.702, 4.312, 19.682], [2.684, 4.286, 23.531], [9.304, 0.787, 22.065], [4.614, 7.263, 14.355], [5.493, 7.79, 23.593], [5.166, 2.535, 21.775], [5.852, 5.752, 18.621], [3.146, 5.492, 14.523], [3.744, 9.674, 17.792], [5.065, 0.821, 18.256], [2.642, 6.038, 21.577], [0.814, 2.395, 17.983], [5.168, 6.038, 21.778], [4.051, 0.786, 22.065], [0.243, 4.289, 23.59], [6.247, 9.432, 17.769], [7.892, 9.537, 21.582], [6.639, 9.537, 23.165], [9.302, 4.287, 22.065], [7.934, 7.787, 23.538], [2.318, 2.494, 19.429], [0.243, 7.784, 23.591], [2.188, 5.96, 19.561], [-0.232, 7.862, 18.201], [3.594, 2.212, 17.762], [8.522, 6.36, 17.759], [1.267, 7.965, 19.717], [6.469, 7.883, 19.685], [7.89, 6.037, 21.582], [-0.082, 6.036, 21.771], [5.492, 4.286, 23.59], [9.067, 0.825, 19.838], [0.546, 0.732, 15.969], [4.055, 4.286, 22.061], [5.49, 0.786, 23.591], [2.637, 2.532, 21.578], [2.683, 0.788, 23.541], [2.024, 4.64, 17.109], [7.888, 2.54, 21.581], [3.215, 6.654, 17.801], [5.17, 9.538, 21.772], [-0.256, 4.312, 17.841], [9.578, 4.288, 15.702], [1.484, 3.352, 13.959], [6.984, 5.364, 12.134], [1.218, 4.112, 19.857], [7.82, 6.057, 15.515], [-0.052, 2.471, 14.953], [7.138, 9.808, 15.82], [0.291, 6.076, 18.937], [6.762, 3.803, 16.176], [0.263, 6.98, 16.442], [5.953, 1.551, 11.32], [8.681, 6.004, 13.333], [6.404, 1.167, 16.502], [8.549, 2.256, 17.612], [1.264, 0.644, 19.617], [2.316, 10.021, 15.962], [3.663, 2.151, 11.442], [4.611, 4.261, 17.494], [5.444, 6.887, 16.29], [8.117, 8.17, 15.374], [4.373, 10.164, 12.312]]}, "run_times": ["melt and quench of 2 cells with the learned potential PET-MAD, 64 runs (166 atoms): 2,127 to 7,478 s each on 4 vCPUs (AMD EPYC, Intel Xeon).", "r²SCAN relaxation, 128 runs (166 atoms): 109 to 1,569 s each on 16 vCPUs (AMD EPYC, Intel Xeon).", "HSE06 single point, 4 runs (166 atoms): 486 to 1,029 s each on 16 vCPUs (AMD EPYC, Intel Xeon)."]}